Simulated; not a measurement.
{"formula": "Sr4Hf0.286Ti2.714O10", "space_group": "I4/mmm", "property": "random alloy", "of": {"alloy": "Sr4(Hf1-xTix)3O10", "x": 0.905}, "method": {"name": "r²SCAN on a special quasirandom cell of 119 atoms, at 0 K and without the entropy of mixing; the gap is HSE06's without spin–orbit coupling, self-consistent on one k-point, plus what a dense mesh adds in the end members, and with degenerate band edges averaged", "program": "The DFT code, and icet 4.0 for the arrangement", "known_error": "In our tests on 25 oxides of early transition metals to which it gave 2 to 4 eV, HSE06 missed the measured gap, mostly an edge of absorption, by 0.4 eV on average, and was usually too wide."}, "notes": ["In our tests two codes' mixing energies differed by up to 1.3 meV per atom, which here would be 0.09 eV in the interaction parameter.", "The cell holds only 2 Hf atoms, so it is a rough stand-in for a random alloy, above all for the bowing.", "The distances are means over each shared site's 6 nearest atoms.", "Hf could take 2 kinds of site, and which it prefers wasn't sought.", "The formation energy is relative to fcc Sr (ferromagnetic in r²SCAN, unlike the real metal; the moments lower that metal by about 8 meV per Sr atom), hcp Hf, ω-Ti (lower in r²SCAN than its usual form) and O₂ molecules.", "Coordinates of k are in the reciprocal axes of the conventional cell."], "values": {"band_gap_eV": 3.41, "band_gap_with_spin_orbit_eV": 3.41, "gap_type": "indirect", "valence_top_at": "zone-boundary point k = (0.5, 0.5, 0)", "conduction_bottom_at": "Γ", "least_direct_gap_eV": 3.76, "bowing_at_this_x_eV": 1.53, "end_members_gaps_in_this_structure_eV": {"Sr4Hf3O10": 5.29, "Sr4Ti3O10": 3.36}, "mixing_energy_meV_per_atom": 2.9, "interaction_parameter_eV_per_shared_site": 0.189, "formation_energy_eV_per_atom": -3.422, "density_g_per_cm3": 5.28, "volume_Å3_per_atom": 12.8, "volume_above_vegards_law_percent": 0.1, "mean_nearest_neighbour_distances_Å": {"Hf–O": 2.04, "Ti–O": 1.96}}, "structure": {"cell": {"a": 3.926, "c": 28.237}, "sites": [["Sr", "4e", 0, 0, 0.2974], ["Sr", "4e", 0, 0, 0.4311], [{"Hf": 0.095, "Ti": 0.905}, "2a", 0, 0, 0], [{"Hf": 0.095, "Ti": 0.905}, "4e", 0, 0, 0.1405], ["O", "4c", 0, 0.5, 0], ["O", "4e", 0, 0, 0.0699], ["O", "4e", 0, 0, 0.2096], ["O", "8g", 0, 0.5, 0.1393]], "relaxed_in": "r²SCAN", "starting_structure": "one between the relaxed Sr4Hf3O10 and Sr4Ti3O10, both begun in the structure of Sr4Hf3O10, which is a calculated one from the Materials Cloud three-dimensional crystals database, as copied in the data set Massive Atomic Diversity"}, "ground_state": {"method": "r²SCAN", "program": "dft", "energy_above_hull_meV_per_atom": 7}, "notes_on_the_results": {"notes": ["By a learned potential, Sr4Hf3O10 would distort in this structure and gain 16 meV per atom. Its energy and volume leave that out, while the alloy's cell was free to distort, so the mixing energy may be too low, and the departure from Vegard's law may be the distortion's.", "Among measured and predicted phases the hull is of Sr4Ti3O10 (I4/mmm), Sr3Ti2O7 (I4/mmm) and SrHfO3 (Pnma), and lies 4 meV per atom below the end members in this structure, from which the mixing energy is taken.", "The structure is the supercell's average, in Sr4Hf3O10's symmetry, and the atoms lie up to 0.11 Å from its sites. A learned potential took the relaxation's first steps, and DFT finished it."]}, "run_times": {"this_property": ["r²SCAN single point, 3 runs (17 atoms): from 6 s (25 k-points) to 12 s (49 k-points, spin-polarised) on 4 vCPUs (AMD EPYC), summing to 29 s.", "r²SCAN relaxation (17 atoms, 49 k-points, 4 steps): 10 s on 4 vCPUs (AMD EPYC).", "r²SCAN single point with band energies, 2 runs (17 atoms, 49 k-points): 7 s (bands at 7 k-points) and 12 s (bands at 34 k-points) on 4 vCPUs (AMD EPYC).", "r²SCAN+SOC single point with band energies (17 atoms, 25 k-points, bands at 9 k-points): 7 s on 16 vCPUs (AMD EPYC).", "The learned potential PET-MAD, first guess at the structure, which DFT may not use (17 atoms): 13 s on 4 vCPUs (Intel Xeon).", "r²SCAN single point, 4 runs (17 atoms): from 12 s to 16 s (both of those: 56 k-points) on 4 vCPUs (AMD EPYC), summing to 56 s.", "r²SCAN relaxation (17 atoms, 49 k-points, 4 steps): 10 s on 4 vCPUs (Intel Xeon).", "r²SCAN relaxation (119 atoms, 2×2×2 k-mesh, 6 steps): 80 s on 16 vCPUs (AMD EPYC).", "r²SCAN single point with band energies, 4 runs (17 atoms): from 6 s (7 k-points, bands at 2 k-points) to 16 s (49 k-points, bands at 44 k-points) on 4 vCPUs (AMD EPYC), summing to 38 s.", "r²SCAN single point with band energies (119 atoms, 1 k-point, bands at 3 k-points): 31 s on 16 vCPUs (AMD EPYC).", "The learned potential PET-MAD, relaxations of the shaken end members, with the choice of their supercell (119 atoms): 99 s on 4 vCPUs (Intel Xeon).", "HSE06 single point with band energies, 4 runs (17 atoms, bands at 2 k-points): from 12 s (49 k-points) to 24 s (7 k-points) on 16 vCPUs (AMD EPYC), summing to 74 s.", "icet and the learned potential PET-MAD, search for a special quasirandom structure, and its relaxation to start DFT from (119 atoms): 45 s on 4 vCPUs (Intel Xeon).", "r²SCAN+SOC single point with band energies, 2 runs (17 atoms, 7 k-points, bands at 2 k-points): 13 to 21 s each on 4 vCPUs (AMD EPYC).", "HSE06 single point with unfolded bands (119 atoms, 1 k-point, bands at 2 k-points): 24 min on 16 vCPUs (AMD EPYC).", "Together these used 7.6 vCPU-hours.", "Of these, the runs added for a random alloy's supercell (methods run: r²SCAN, a learned potential, HSE06, r²SCAN+SOC) used 7.5 vCPU-hours.", "A calculation may also rest on runs that weren't added for it.", "Its runs, timed or not, include those on its pure end members."]}}